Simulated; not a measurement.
{"formula": "CaMgAuAl", "space_group": "C2/m", "property": "relaxed structure and formation energy", "method": {"name": "r²SCAN", "program": "our DFT code", "known_error": "On alloys and other crystals with few anions or none in our tests, it missed measured formation enthalpies by 0.05 eV per atom and volumes by 1.5% on average. Its competing phases and elements may have used any of our builds. Put on one zero, their energies agreed within 0.13 meV per atom in nine of ten, but about one magnetic run in fifty ended in another state."}, "notes": ["A learned potential took the relaxation's first steps, and DFT finished it. No distortion of lower symmetry was looked for, except any that an order of spins or orbitals brings, so the crystal may be unstable against one.", "The values with spin–orbit coupling rest on a further run, with no atom moved. All the others leave it out. In our tests on six compounds, our DFT code and VASP differed by 0.01 eV per atom on average in the coupling's effect on the formation energy.", "The hull is built from a list of measured and predicted phases of these elements, in the same method. Most of those were relaxed by a learned potential and then loosely by DFT, which in a few left the potential's cell as it was.", "In our tests the cohesive energies of 22 transition metals missed by 0.4 eV per atom on average, and a compound carries its elements' errors in proportion.", "The states at the Fermi level are averaged over about 0.1 eV.", "The formation energy is relative to fcc Ca, hcp Mg, fcc Au and fcc Al.", "Our list of phases has no other structure of this formula, so none was compared."], "structure": {"cell": {"a": 10.405, "b": 4.431, "c": 7.636, "beta": 93.33}, "sites": [["Ca", "4i", 0.0639, 0, 0.2647], ["Mg", "4i", 0.3445, 0, 0.0589], ["Au", "4i", 0.2209, 0, 0.7254], ["Al", "4i", 0.3554, 0, 0.4444]], "relaxed_in": "r²SCAN", "before_relaxation": {"source": "a calculated one from the Open Quantum Materials Database", "space_group": "C2/m", "cell": {"a": 10.404, "b": 4.47, "c": 7.643, "beta": 93.47}, "sites": [["Ca", "4i", 0.0668, 0, 0.2657], ["Mg", "4i", 0.3478, 0, 0.0574], ["Au", "4i", 0.22, 0, 0.7235], ["Al", "4i", 0.3626, 0, 0.4436]]}}, "values": {"formation_energy_eV_per_atom": -0.565, "energy_above_hull_meV_per_atom": 22, "cohesive_energy_eV_per_atom": 3.27, "band_gap_eV": 0.0, "states_at_fermi_level_per_eV_per_atom": 0.39, "unenhanced_sommerfeld_coefficient_mJ_per_K2_per_mol_of_atoms": 0.91, "density_g_per_cm3": 5.45, "volume_Å3_per_atom": 21.97, "magnetic_order": "none", "formation_energy_with_spin_orbit_eV_per_atom": -0.587, "band_gap_with_spin_orbit_eV": 0.0, "states_at_fermi_level_with_spin_orbit_per_eV_per_atom": 0.39, "dimensions_of_bonding": 3, "is_polar": false, "nearest_neighbours_Å": {"Au–Al": 2.63, "Mg–Au": 2.79, "Ca–Au": 2.97}, "neighbours": {"Ca": "3 Au (1 at 2.97 and 2 at 3.15 Å), 5 Al (2 at 3.21, 1 at 3.26 and 2 at 3.44 Å) and 5 Mg (1 at 3.40 and 4 at 3.49 Å)", "Mg": "3 Au (1 at 2.79 and 2 at 2.87 Å), 1 Al at 2.94 Å, 3 Mg (2 at 3.06 and 1 at 3.41 Å) and 5 Ca (1 at 3.40 and 4 at 3.49 Å)", "Au": "3 Al (1 at 2.63 and 2 at 2.66 Å), 3 Mg (1 at 2.79 and 2 at 2.87 Å) and 3 Ca (1 at 2.97 and 2 at 3.15 Å)", "Al": "3 Au (1 at 2.63 and 2 at 2.66 Å), 1 Mg at 2.94 Å, 3 Al (1 at 3.08 and 2 at 3.26 Å) and 5 Ca (2 at 3.21, 1 at 3.26 and 2 at 3.44 Å)"}, "shortest_distances_of_other_pairs_Å": {"Ca–Ca": 3.9}, "lowest_mixture_of_other_formulas": [{"formula": "CaAuAl", "space_group": "Pnma", "share_of_atoms": 0.375, "formation_energy_eV_per_atom": -0.752, "structure_is_from": "the Materials Project"}, {"formula": "Mg3Au", "space_group": "P6_3cm", "share_of_atoms": 0.25, "formation_energy_eV_per_atom": -0.434, "structure_is_from": "the Materials Project"}, {"formula": "CaAl2", "space_group": "Fd-3m", "share_of_atoms": 0.188, "formation_energy_eV_per_atom": -0.363, "structure_is_from": "the Materials Project"}, {"formula": "CaMgAu", "space_group": "Pnma", "share_of_atoms": 0.188, "formation_energy_eV_per_atom": -0.685, "structure_is_from": "OQMD"}], "energy_above_that_mixture_meV_per_atom": 22}, "notes_on_the_results": {"notes": ["No moments survive from a start with parallel spins."]}, "run_times": {"relaxation_and_ground_state": ["The learned potential PET-MAD, first guess at the structure, which DFT may not use (8 atoms): 18 s on 4 vCPUs (AMD EPYC).", "Our DFT code, r²SCAN single point, 3 runs (8 atoms): from 14 s (200 k-points, light settings) to 25 s (200 k-points, spin-polarised, light settings) on 4 vCPUs (Intel Xeon), summing to 56 s.", "Our DFT code, r²SCAN single point (8 atoms, 576 k-points): 7 s on 16 vCPUs (AMD EPYC).", "Our DFT code, r²SCAN relaxation (8 atoms, 240 k-points, 6 steps): 15 s on 16 vCPUs (Intel Xeon).", "Our DFT code, r²SCAN single point with band energies (8 atoms, 288 k-points, bands at 377 k-points): 10 s on 16 vCPUs (AMD EPYC).", "Our DFT code, r²SCAN single point with density of states (8 atoms, 108 k-points, 864-point k-mesh for the density of states): 11 s on 16 vCPUs (AMD EPYC).", "Our DFT code, r²SCAN+SOC single point with density of states (8 atoms, 108 k-points, 864-point k-mesh for the density of states): 26 s on 16 vCPUs (AMD EPYC).", "Together these used 23 vCPU-minutes."]}}